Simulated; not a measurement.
{"formula": "Gd2Zn6Ge3", "space_group": "P-62m", "property": "surface energy and work function", "of": {"face": "(1 1 -2 1)", "terminations": ["4 Zn, with Zn at 0.35 Å beneath it as cut", "Zn, with Ge at 0.30 Å beneath it as cut"]}, "method": {"name": "r²SCAN on a slab", "program": "dft", "known_error": "In our r²SCAN tests on four faces of Fe and Ni, work functions were 0.25 to 1.0 eV too low, and Fe's mean surface energy matched measurement; other magnets' are untested."}, "notes": ["The slab was started in the crystal's magnetic order, and no other was tried at the face.", "The surface stress is rough: in our test on one face of a metal, it went from 0.8 to 1.9 N/m with the mesh and the thickness.", "The moments are sizes, for each element's outermost atoms, however deep those lie. Each is within a sphere whose radius is about 0.4 of its atom's shortest bond, so a change in that bond at the face changes the value by that alone.", "The cut breaks 13.9 Gd–Zn (3.20 to 3.37 Å), 8.3 Gd–Ge (3.09 Å), 8.3 Zn–Ge (2.48 to 2.62 Å) and 8.3 Zn–Zn (2.77 Å) bonds per nm², for the two new faces together.", "The slab's two sides differ, so its energy and stress are their means, and any pair of numbers is in the order of the terminations.", "The slab is bare and stoichiometric. A learned potential (PET-OMat, with Tb for Gd) chose its cut and starting positions, from which r²SCAN relaxed it, with its middle held. A reconstruction may have been missed, and no other thickness was tried.", "The remaining notes are on the crystal's structure and ground state.", "r²SCAN can choose the wrong magnetic order in a metal."], "structure": {"cell": {"a": 7.545, "c": 4.013}, "sites": [["Gd", "2c", "1/3", "2/3", 0], ["Zn", "3f", 0.1898, 0, 0], ["Zn", "3g", 0.7134, 0, 0.5], ["Ge", "3g", 0.3853, 0, 0.5]], "relaxed_in": "r²SCAN", "starting_structure": "a measured one from the Crystallography Open Database", "slab": {"atoms": 88, "thickness_A": 11.0, "surface_cell": {"a": 11.02, "b": 13.07, "gamma": 90.0}}}, "values": {"mean_surface_energy_J_per_m2": 1.0, "work_function_eV": [3.92, 4.43], "mean_tensile_surface_stress_averaged_over_directions_N_per_m": 1.1, "outer_atoms_move_out_from_slab_middle_A": [{"Zn": {"least": -0.17, "greatest": 0.1}}, {"Zn": -0.46}], "moment_within_spheres_of_topmost_atoms_μB": [{"Gd": 7.1}, {"Gd": 7.09}], "their_moment_within_spheres_in_the_crystal_μB": [{"Gd": 7.11}, {"Gd": 7.11}]}, "ground_state": {"method": "r²SCAN", "program": "dft", "energy_above_hull_meV_per_atom": 0, "magnetic_order": "antiferromagnetic"}, "notes_on_the_results": {"notes": ["Another cut of this face gives 1.08 J/m², as the mean of its two sides."]}, "run_times": {"this_property": ["The learned potential PET-OMat, first guess at the structure, which DFT may not use (22 atoms): 11 s on 4 vCPUs (Intel Xeon).", "The learned potential PET-OMat, screening and relaxations of candidate slabs, 3 runs (at most 96 atoms): from 47 s (1 face) to 2.2 min (6 faces) on 16 vCPUs (AMD EPYC), summing to 5.0 min.", "r²SCAN relaxation in a fixed cell, 4 runs (spin-polarised, cell with vacuum): from 2.6 min (44 atoms, 25 k-points, 6 steps) to 27 min (88 atoms, 12 k-points, 8 steps) on 16 vCPUs, summing to 40 min.", "r²SCAN single point, 5 runs (spin-polarised): from 82 s (22 atoms, 576 k-points) to 20 min (88 atoms, 25 k-points, cell with vacuum) on 16 vCPUs (Intel Xeon), summing to 37 min.", "r²SCAN single point, 2 runs (spin-polarised): 13 s (22 atoms, 600 k-points) and 17 s (88 atoms, 25 k-points, cell with vacuum) on one H100 GPU.", "Together these used 22 vCPU-hours and 30 s of an H100.", "These runs were for 4 cuts of its faces together."]}}